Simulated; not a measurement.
{"material": "bilayer PbAs₂Te₄", "family": "van der Waals bilayers", "design": {"layer": "PbAs2Te4"}, "joint": "bilayer PbAs₂Te₄", "method": "Two layers in vacuum, at 0 K, with their atoms and lattice relaxed in r²SCAN+rVV10 (PAW, 500 eV, and 700 eV for the lattice). They are also pressed up to 1.2 Å closer and relaxed again, and the lower minimum is kept. Stiffnesses are those between the layers' centres of mass, with each plane of atoms free to move as a whole, and that for shear is the mean of two directions. The parted layers keep the joint's lattice. Where a crystal has two unlike gaps that alternate, only one is calculated. Band gaps are found on a k-mesh, where any spin–orbit shift is r²SCAN's, and any shift to HSE06 is interpolated from a mesh that may be coarser. Energies and forces have no spin–orbit coupling or dipole correction. No other stacking, magnetic order or charge-density wave is sought.", "check_against_measurements": {"summary": "Against the shear modes of few-layer graphene, hBN and 18 stacks of chalcogenides, measured by Raman scattering or pump and probe, the mean shear stiffness was 38% off in a change between two of them, and it met the check's bar only without Bi₂Te₃ (Zhao et al., 2014), which had been set aside beforehand. It was too low in every case, and by 26 to 62% in the tellurides, among them MnBi₂Te₄ (Bartram et al., 2022), the only magnet or ternary, and one crystal's softer direction was threefold off (Froehlicher et al., 2017). Against breathing modes the normal stiffness was too low in 17 of 20 crystals, and most of its error is from Bi₂Te₃ and MnBi₂Te₄, whose measurements others contradict. The gap was 0.15 Å wider on average than 26 bulk crystals' (Crystallography Open Database), or 0.08 Å without the four whose outermost atoms are pnictogens. The work of separation missed its bar, and at 0.19 J/m² off in a change did no better than predicting none.", "properties": {"shear stiffness": {"bar": "met", "least_change_taken_as_resolved": "40%"}, "normal stiffness": {"bar": "missed, with an error in a change of 76% on all 20 crystals, against a bar of 28%, and 104% for predicting no change", "least_change_taken_as_resolved": "80%"}, "gap between the layers": {"bar": "missed, with an error in a change of 0.33 Å, against a bar of 0.15, and 0.64 for predicting no change", "least_change_taken_as_resolved": "0.35 Å"}}, "failed": {"work of separation": "an error in a change of 0.19 J/m², against a bar of 0.10 and 0.19 for predicting no change"}}, "start": "The layers began as they lie in a library's structure of the crystal, which a learned potential had relaxed. The library doesn't list that structure as measured. Their gap began at 3.47 Å. Once relaxed, they were pressed 1.2 Å closer and relaxed again, which led to the same energy, within 0.002 J/m².", "spins": "The calculation has no spin polarisation.", "k_mesh": [15, 15], "values": {"normal_stiffness_GPa_per_nm": 28.6, "breathing_mode_per_cm": 12.9, "breathing_mode_share_of_rigid_motion": 0.99, "shear_stiffness_GPa_per_nm": 15.5, "shear_modes_per_cm": [9.5, 9.5], "gap_between_outermost_nuclei_angstrom": 2.99, "nearest_atoms": "Te–Te", "nearest_distance_angstrom": 3.84, "work_of_separation_J_per_m2": 0.34, "rigid_pull_angstrom_and_J_per_m2": [[-0.3645, 0.0278], [-0.1845, 0.0063], [-0.0045, 0.0], [0.1755, 0.0046], [0.3555, 0.0172], [0.5355, 0.0352], [0.7155, 0.0565], [0.8955, 0.0794], [1.0755, 0.1026]], "one_layer_as_it_lies_in_the_joint": {"method": "HSE06 plus r²SCAN's spin–orbit shift", "band_gap_eV": 0.93}, "bilayer": {"method": "HSE06 plus r²SCAN's spin–orbit shift", "band_gap_eV": 0.67}}, "structure_before_relaxing": {"lattice_angstrom": [[4.2446, 0.0, 0.0], [-2.1223, 3.6759, 0.0], [0.0, 0.0, 43.2]], "symbols": ["Pb", "Te", "Te", "As", "As", "Te", "Te", "Pb", "Te", "Te", "As", "As", "Te", "Te"], "positions_angstrom": [[0.0, 0.0, 14.483], [2.122, 1.225, 16.566], [0.0, 2.451, 12.399], [0.0, 2.451, 18.361], [2.122, 1.225, 10.604], [0.0, 0.0, 19.864], [0.0, 0.0, 9.102], [2.122, 1.225, 28.717], [0.0, 2.451, 30.801], [0.0, 0.0, 26.634], [0.0, 0.0, 32.596], [0.0, 2.451, 24.839], [2.122, 1.225, 34.098], [2.122, 1.225, 23.336]], "layer": [0, 0, 0, 0, 0, 0, 0, 1, 1, 1, 1, 1, 1, 1]}, "structure": {"lattice_angstrom": [[4.1676, 0.0, 0.0], [-2.0838, 3.6092, 0.0], [0.0, 0.0, 38.88]], "symbols": ["Pb", "Te", "Te", "As", "As", "Te", "Te", "Pb", "Te", "Te", "As", "As", "Te", "Te"], "positions_angstrom": [[0.0, 0.0, 12.536], [2.084, 1.203, 14.638], [0.0, 2.406, 10.436], [0.0, 2.406, 16.44], [2.084, 1.203, 8.628], [0.0, 0.0, 17.947], [0.0, 0.0, 7.132], [2.084, 1.203, 26.348], [0.0, 2.406, 28.449], [0.0, 0.0, 24.246], [0.0, 0.0, 30.257], [0.0, 2.406, 22.444], [2.084, 1.203, 31.752], [2.084, 1.203, 20.937]], "layer": [0, 0, 0, 0, 0, 0, 0, 1, 1, 1, 1, 1, 1, 1]}, "run_times": ["r²SCAN+rVV10 relaxation of the lattice in the DFT code, 2 runs (14 atoms): 107 to 159 s each on 16 vCPUs (AMD EPYC).", "r²SCAN+rVV10 relaxation, 3 runs (7 to 14 atoms): 18 to 39 s each on 16 vCPUs (AMD EPYC, Intel Xeon).", "r²SCAN+rVV10 single points, 9 runs (14 atoms): 128 to 1,040 s each on 16 vCPUs (AMD EPYC, Intel Xeon).", "r²SCAN+rVV10 band edges, 4 runs (7 to 14 atoms): 8 to 20 s each on 16 vCPUs (AMD EPYC).", "r²SCAN spin–orbit band edges (7 atoms): 108 s on 16 vCPUs (Intel Xeon).", "HSE06 band edges, 2 runs (7 to 14 atoms): 54 to 88 s each on 16 vCPUs (AMD EPYC).", "r²SCAN spin–orbit band edges (14 atoms): 87 s on 60 vCPUs (Intel Xeon)."]}